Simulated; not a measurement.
{"property": "capture of carriers at a defect's level", "host": "4H-SiC", "formula": "SiC", "space_group": "P6_3mc", "defect": "Ga on a site of Si next to an interstitial O", "symbol": "Ga_Si–O_i", "level": "(0/-1)", "lies_on": "the quasi-cubic site of Si", "method": "Every value is calculated by DFT, and not measured, in our plane-wave PAW DFT code. Each is under its method's name: the screened hybrid HSE06; DD-r²SCAN, which is r²SCAN with a share of 1/ε∞ = 0.151 of unscreened exact exchange; the middle-range hybrid HISS; or plain r²SCAN, whose gap is too narrow. The cell has 160 sites, on r²SCAN's lattice, with a shifted 2×2×2 k-mesh and smooth cutoffs centred on 510 eV (HSE06 and HISS) and 540 eV (DD-r²SCAN and r²SCAN). Each charge's start came from a search of many sites, shapes and spins in r²SCAN and HSE06, on an earlier build, or from further HSE06 relaxations that bettered it. HSE06 relaxed those starts. To find two states that a downhill path joins, one charge's structure is then given the other charge and relaxed. Each method relaxed both states at those spins, and followed each along the line through the minima, with closed shells kept unpolarised. Lower electronic states were searched for at both minima's structures, and not at the other points. The points take a looser SCF tolerance than the default, which moved a test's energy by under 0.2 meV. Where the carrier leaves its orbital on the defect, the difference of the two curves is extended as a straight line. Levels have Kumagai and Oba's correction (Phys. Rev. B 89, 195205), and count from that method's own band edges. The ions beyond the cell are added, as a second vibration that a point charge displaces, to the relaxation energies, Huang–Rhys factors, light, barriers and cross-sections. Cross-sections follow Alkauskas, Yan and Van de Walle (Phys. Rev. B 90, 075202), on each method's anharmonic curves. All take HSE06's electron–phonon coupling with the bands within 26 meV of the edge, uncorrected for the cell's charge, and a point charge's Sommerfeld factor at HSE06's harmonic mean mass. That analysis is by our own code. There is no spin–orbit coupling, dispersion term, vibrational entropy or narrowing of the gap by vibrations.", "lab_check": {"result": "This kind missed most of the marks that were set before it was compared with measurements. Only its levels passed. The figures are HSE06's, mostly for Si, Ge and GaN, and no gate oxide or silicon nitride was checked.", "levels": "Passed in HSE06 and DD-r²SCAN, and missed in the other two. 55 of 57 were found, and missed by 0.13 eV on average (10% of the gap), and by up to 0.67. DD-r²SCAN's missed by 0.13, HISS's by 0.18 and r²SCAN's by 0.28. Differences within a host missed by 0.14 eV, which is 90% of their mean size, though those over 0.2 eV had the right sign in 93% of pairs. The only three in oxides (Ga₂O₃ and ZnO) were all about 0.4 eV too shallow (34 to 71% of their depth). HSE06's gaps of GaN and AlN are 8% too narrow, and the other hybrids' 5 to 16% too wide. Oxides' gaps may be further off.", "relaxation_energies": "Missed. 20 were too large by 0.17 eV on average (53% of the measured mean), as an offset and not a factor, and the other hybrids' were larger still. In GaN about 0.07 eV of that comes from how the measured ones are defined. Changes within a host were good to 28%, and those over 0.1 eV had the right sign in 96% of pairs. Ten phonon energies were 37% too low, largely as they leave out the ions beyond the cell.", "light": "Missed. All 16 energies were too low, by 0.45 eV on average (17%; DD-r²SCAN's missed by 12% and HISS's by 11%) and by up to 1.3 in ZnO, though changes over 0.2 eV within a host all had the right sign. Ten widths in GaN were within 11% on average, but their order was unreliable.", "cross_sections": "Missed badly. 30 of 44 got a value. The 16 that release under three times their relaxation energy were off by a median factor of 10, and by up to 10⁵. The other 14 were off by a median factor of about 6,000, and by up to 10¹⁰ or more, nearly all too low, as were all 7 at attractive centres.", "barriers": "Missed. The cross-sections' own had a value for only 11, which missed by 0.02 eV on average, or as much as their size. Of the 16 classical barriers on the curves, 8 were under 0.1 eV, and the rest were 0.12 to 2.3 eV. So a high barrier or a small cross-section here doesn't show that the real capture is slow."}, "known_error": "A random sample, of 69 levels of 25 defects, was repeated in HSE06 in a cell about twice as large, at one k-point. In gaps over 2 eV the levels moved by 0.3% of the gap on average, the relaxation energies by 1.5% of their mean and the barriers by 5% of theirs. In narrower gaps those were 1.3%, 7% and 27%, the last mostly in a few cases. Cross-sections typically moved under twofold, but at worst by over 10⁵ (in Ge). By the later, fuller set of those repeats, about one in nine distances between the minima, and one in seven Huang–Rhys factors, moved by 10% or more. Searching 26 crossings in all coordinates changed their barriers by about 20% of their mean, and lowered 5 by over 0.1 eV. In a small cell, VASP's HSE06 repeated 172 sums of the two relaxation energies to 0.3% of their mean in the wider gaps, and to 0.5% in the narrower. In one more it ended in another electronic state, and was 55% higher. A barrier that rests on an extended curve is rough. Searching 61 defects again, with three times the random moves, found a lower state at 7 of their 183 stable charges (4%).", "definitions": "Q is the mass-weighted distance along the straight line from the higher charge's minimum (x = 0) to the lower's (x = 1). A charge's relaxation energy is its energy at the other's structure above its own minimum. Its phonon energy is from the cell's curvature along Q about that minimum, and its Huang–Rhys factor counts the phonons in its relaxation. A barrier on the curves is the least classical energy at which the two states meet, with the carrier at its band's edge. Tunnelling or a crossing off the line can make a real activation energy far lower, and a repulsive centre's field adds to it. Marcus's is (released − λ)²/4λ, for the mean relaxation energy λ, where the two are within twofold. A capture is inverted if it releases more than the final charge's relaxation energy. Light's energies are vertical ones, between the level and that band's edge. They're given where they lie in the gap and both charges keep the carrier on the defect, and don't show that it glows. A width is at half height, for a Gaussian. It takes one vibration along the line for all those in the cell, and so is narrower than they would give wherever soft and stiff ones both take part. A cross-section is for direct capture by many phonons alone, into one final structure, and is the coefficient over √(3kT/m), with the density-of-states mass. It leaves out capture through excited or hydrogen-like states, other vibrations, Auger capture and light, so a real one can be far larger. The carrier is taken to be in its band, though many oxides trap holes by themselves. A host's atom between the sites, with an empty site beside it, has sometimes just swung aside by about 1 Å, with its bonds whole. A small v is a vacancy.", "notes_with_values_in_HSE06_unless_they_name_another_method": ["Some of these results are doubtful; see the notes after them."], "band_gap_eV": {"HSE06": 3.14, "DD-r²SCAN": 3.5, "HISS": 3.68, "r²SCAN": 2.61}, "level_above_valence_band_eV": {"HSE06": 0.5, "DD-r²SCAN": 0.67, "HISS": 0.76, "r²SCAN": 0.23}, "distance_between_the_minima_u½Å": {"HSE06": 1.7, "DD-r²SCAN": 1.78, "HISS": 2.06, "r²SCAN": 1.36}, "longest_move_of_an_atom_Å": {"HSE06": 0.15, "DD-r²SCAN": 0.16, "HISS": 0.19, "r²SCAN": 0.12}, "part_of_each_relaxation_energy_from_ions_beyond_the_cell_eV": 0.09, "states": [{"charge": 0, "net_spin_μB": 1, "structure_in_HSE06": "One Ga lies on a 4-fold site of Si, with 4 C at 1.97 to 2.35 Å and 1 O at 2.36 Å. One O lies between the sites, with 1 C at 1.41 Å and 1 Si at 1.59 Å. Those two atoms are 2.36 Å apart. Of the host's other atoms, these have drawn apart: Si–C from 1.89 to 2.76 Å.", "relaxation_is_a_rough_one_from_an_extended_curve_in": "r²SCAN", "relaxation_energy_eV": {"HSE06": 0.41, "DD-r²SCAN": 0.44, "HISS": 0.62, "r²SCAN": 0.22}, "phonon_energy_meV": {"HSE06": 34, "DD-r²SCAN": 34, "HISS": 33, "r²SCAN": 31}, "Huang_Rhys_factor": {"HSE06": 10.0, "DD-r²SCAN": 11.0, "HISS": 17.0, "r²SCAN": 5.0}}, {"charge": -1, "net_spin_μB": 0, "structure_in_HSE06": "One Ga lies on a 4-fold site of Si, with 4 C at 2.02 to 2.05 Å and 1 O at 2.40 Å. One O lies 0.97 Å from a 4-fold site of C, with 1 C at 1.39 Å and 1 Si at 1.58 Å. Those two atoms are 2.40 Å apart. Of the host's other atoms, these have drawn apart: Si–C from 1.89 to 2.81 Å.", "relaxation_energy_eV": {"HSE06": 0.72, "DD-r²SCAN": 0.77, "HISS": 0.93, "r²SCAN": 0.53}, "phonon_energy_meV": {"HSE06": 48, "DD-r²SCAN": 47, "HISS": 47, "r²SCAN": 48}, "Huang_Rhys_factor": {"HSE06": 14.0, "DD-r²SCAN": 15.0, "HISS": 19.0, "r²SCAN": 9.9}}], "electron_capture": {"reaction": "Ga_Si–O_i(0) + e⁻ → Ga_Si–O_i(-1)", "centre": "neutral", "energy_released_eV": {"HSE06": 2.64, "DD-r²SCAN": 2.84, "HISS": 2.92, "r²SCAN": 2.38}, "Marcus's_barrier_eV": {"HSE06": 1.92, "DD-r²SCAN": 2.05, "HISS": 1.48}, "emitted_light_eV": {"HSE06": 1.92, "DD-r²SCAN": 2.07, "HISS": 1.99, "r²SCAN": 1.85}, "its_width_at_0_K_eV": {"HSE06": 0.46, "DD-r²SCAN": 0.47, "HISS": 0.49, "r²SCAN": 0.45}, "absorbed_light_that_frees_the_carrier_eV": {"HSE06": 3.05, "DD-r²SCAN": 3.28, "HISS": 3.54}, "doubts_on_the_cross_section": "In HSE06 the capture releases over three times its relaxation energy, where one vibration gives far too little, and other routes usually take over.", "direct_multiphonon_cross_section_at_300_K_cm²": {"HSE06": "under 1e-24", "DD-r²SCAN": "under 1e-24", "HISS": "under 1e-24", "r²SCAN": "under 1e-24"}, "in_HSE06": {"coupling_eV_per_u½Å": 0.0053, "coupling_taken_at": "Ga_Si–O_i(-1)", "Sommerfeld_factor_at_300_K": 1.0}}, "hole_capture": {"reaction": "Ga_Si–O_i(-1) + h⁺ → Ga_Si–O_i(0)", "centre": "attractive", "energy_released_eV": {"HSE06": 0.5, "DD-r²SCAN": 0.67, "HISS": 0.76, "r²SCAN": 0.23}, "barrier_rests_on_an_extended_curve_in": "HSE06, DD-r²SCAN, HISS and r²SCAN", "barrier_on_the_curves_eV": {"HSE06": 0.01, "DD-r²SCAN": 0.02, "HISS": 0.0, "r²SCAN": 0.0}, "Marcus's_barrier_eV": {"HSE06": 0.0, "DD-r²SCAN": 0.0, "HISS": 0.0}, "emitted_light_eV": {"HSE06": 0.09, "DD-r²SCAN": 0.22, "HISS": 0.14}, "absorbed_light_that_frees_the_carrier_eV": {"HSE06": 1.22, "DD-r²SCAN": 1.44, "HISS": 1.69, "r²SCAN": 0.76}, "doubts_on_the_cross_section": "A value over 2.6e-14 cm² passes what s-wave scattering allows at 300 K, so it only shows that the capture is very fast.", "direct_multiphonon_cross_section_at_300_K_cm²": {"HSE06": 1.1e-12, "DD-r²SCAN": 8e-13, "HISS": 1.4e-12, "r²SCAN": 1.1e-12}, "its_range_among_the_hybrids_in_decades": 0.2, "in_HSE06": {"coupling_eV_per_u½Å": 0.086, "coupling_taken_at": "Ga_Si–O_i(0)", "Sommerfeld_factor_at_300_K": 13.0, "coefficient_at_300_K_cm³_per_s": 1e-05, "cross_section_cm²": {"150 K": 2.2e-12, "450 K": 7.6e-13}, "its_activation_energy_near_300_K_eV": -0.02}}, "agreement_between_methods": {"the_level_lies": {"in the gap's lower half": "HSE06, DD-r²SCAN, HISS and r²SCAN"}, "the_lower_barrier_on_the_curves_is": {"the hole's": "HSE06, DD-r²SCAN, HISS and r²SCAN"}, "the_electron's_capture_is": {"inverted": "HSE06, DD-r²SCAN, HISS and r²SCAN"}, "the_hole's_capture_is": {"inverted": "HSE06, DD-r²SCAN, HISS and r²SCAN"}, "range_of_λ_among_the_hybrids_as_percent_of_its_mean": 33}, "atoms_in_HSE06": {"orbital_that_takes_the_carrier": "By Löwdin's projections at x = 0.5 and one k-point, which can make like atoms differ, it has 38% on C5 (mostly p), 7% on C4 (mostly p), 7% on Ga1 (mostly p), 6% on C6 (mostly p) and 6% on C7 (mostly p), and 9% on the half of the atoms that is furthest from the defect.", "bonds_and_near_distances_that_change_most_Å_from_0_to_-1": ["C5–Ga1 2.353 → 2.053", "C2–Ga1 1.973 → 2.018", "C3–Ga1 1.973 → 2.018", "Ga1–C4 2.012 → 2.049", "Si4–C1 1.880 → 1.847", "Si5–C4 1.882 → 1.851"], "columns": "atom | place at x = 0, in Å from the defect's middle | move to x = 1, in Å | moments at x = 0 and 1, in μB | Bader charges likewise", "nearest_atoms": ["O1 | -0.32 -0.19 -1.12 | 0.04 0.02 -0.12 | 0.05 0.00 | -1.46 -1.50", "Ga1 | 0.32 0.19 1.12 | -0.12 -0.07 -0.02 | 0.07 0.00 | 1.37 1.40", "C1 | 0.59 0.34 -2.04 | 0.05 0.03 -0.08 | 0.02 0.00 | -1.55 -1.55", "Si1 | -1.69 -0.98 -1.24 | 0.04 0.02 0.07 | 0.03 0.00 | 3.00 2.98", "C2 | 0.28 2.05 0.48 | 0.00 -0.02 -0.01 | 0.01 0.00 | -2.61 -2.64", "C3 | 1.92 -0.79 0.48 | -0.02 0.01 -0.01 | 0.01 0.00 | -2.61 -2.64", "C4 | 0.23 0.13 3.13 | 0.02 0.01 0.02 | 0.05 0.00 | -2.59 -2.67", "C5 | -1.67 -0.96 0.60 | 0.13 0.07 0.05 | 0.42 0.00 | -2.29 -2.67", "Si2 | 0.37 2.08 -1.37 | 0.01 -0.01 0.00 | 0.00 0.00 | 2.88 2.88", "Si3 | 1.98 -0.72 -1.37 | 0.00 0.01 0.00 | 0.00 0.00 | 2.88 2.88", "Si4 | 0.30 0.17 -3.89 | 0.03 0.01 -0.04 | 0.01 0.00 | 2.86 2.87", "Si5 | 1.79 1.03 3.68 | -0.01 0.00 0.01 | 0.01 0.00 | 2.85 2.85", "C6 | -4.42 -0.74 0.56 | -0.01 0.00 0.01 | 0.06 0.00 | -2.81 -2.87", "C7 | -2.85 -3.46 0.56 | -0.01 -0.01 0.01 | 0.06 0.00 | -2.81 -2.87"]}, "curves_in_HSE06": {"columns": "x | Q in u½Å | the cell's energy in eV above its own minimum, of Ga_Si–O_i(0) | of Ga_Si–O_i(-1). Brackets mark a point that the curve leaves out, as one charge's electrons are changing their state there or before it, and a dash one that wasn't obtained.", "points": ["-2.48 | -4.23 | 2.600 | 5.469", "-1.83 | -3.12 | 1.403 | 3.877", "-1.21 | -2.06 | 0.606 | 2.555", "-0.61 | -1.04 | 0.150 | 1.473", "0.00 | 0.00 | 0.000 | 0.631", "0.25 | 0.43 | 0.024 | 0.372", "0.50 | 0.85 | 0.093 | 0.174", "0.75 | 1.28 | 0.197 | 0.046", "1.00 | 1.70 | 0.317 | 0.000", "1.81 | 3.08 | – | 0.642", "2.14 | 3.65 | – | 1.448", "2.46 | 4.19 | – | 2.658"]}, "host_crystal": {"primitive_cell_Å": ["3.0779 0.0000 0.0000", "-1.5390 2.6655 0.0000", "0.0000 0.0000 10.0772"], "supercell_matrix": [[0, 4, 0], [2, -1, -1], [-5, -2, 0]], "nearest_image_Å": 12.3, "means_over_directions_in_r²SCAN": {"optical_permittivity": 6.64, "static_permittivity": 10.0, "mean_longitudinal_optical_phonon_meV": 121}, "masses_of_one_band_and_valley_in_HSE06": {"electron": {"density_of_states": 0.35, "harmonic_mean": 0.34}, "hole": {"density_of_states": 1.6, "harmonic_mean": 0.68}}}, "notes_on_the_results": {"notes_with_values_in_HSE06_unless_they_name_another_method": ["This Ga_Si–O_i(0) lies 0.74 eV above the lowest that was found at that charge, and so is metastable.", "In DD-r²SCAN and HISS the curves leave out one or more points at or between the minima, from where the energy or slope breaks from their trend, so barriers beyond that are less sure."]}, "run_times": ["HSE06 relaxation and search for lower electronic states in our DFT code, 4 runs (161 atoms): 24 to 46 s each on one H100.", "HSE06 in our DFT code: both charges' relaxations, the points of both curves, and the searches for lower electronic states (161 atoms): 277 s on one H100.", "HSE06 relaxation of the perfect supercell, and band edges in the primitive cell, in our DFT code (160 atoms): 17 s on one H200.", "HSE06 electron–phonon couplings with the band edges in our DFT code (161 atoms): 146 s on one H100.", "DD-r²SCAN in our DFT code: both charges' relaxations, the points of both curves, and the searches for lower electronic states (161 atoms): 280 s on one H100.", "DD-r²SCAN relaxation of the perfect supercell, and band edges in the primitive cell, in our DFT code (160 atoms): 22 s on one H200.", "HISS in our DFT code: both charges' relaxations, the points of both curves, and the searches for lower electronic states (161 atoms): 261 s on one H100.", "HISS relaxation of the perfect supercell, and band edges in the primitive cell, in our DFT code (160 atoms): 24 s on one H200.", "r²SCAN in our DFT code: both charges' relaxations, the points of both curves, and the searches for lower electronic states (161 atoms): 1,288 s on 32 vCPUs (AMD EPYC 9755).", "r²SCAN relaxation of the perfect supercell, and band edges in the primitive cell, in our DFT code (160 atoms): 27 s on 32 vCPUs (AMD EPYC)."]}